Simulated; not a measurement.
{"formula": "FeCo5", "space_group": "P4/mmm", "property": "optical response and colour of a metal", "method": {"name": "r²SCAN", "program": "dft", "known_error": "In our tests on 21 metals, its reflectance near 633 nm missed the measured one by 4 percentage points in the median, but by 19 to 28 in copper, TiN and AuAl₂, and in an earlier test by 38 in VN."}, "notes": ["The spectrum is that of independent particles, without local fields or spin–orbit coupling. The free electrons' damping isn't calculated, but taken as 0.1 eV. The transitions between bands are smeared by 0.1 eV, and their lifetimes, which would smooth peaks and dips, are left out.", "A reflectance is a flat surface's at normal incidence, and the colour is that of its mirror reflection in daylight. They and ε are means over polarisations. The film is free-standing and has that mean ε, and the sunlight is AM1.5G. The sphere is far smaller than the wavelength, and a value for a range is a mean over photon energy. The dip is the lowest clear local minimum from 390 to 750 nm, and its place is only rough.", "These are the figures of the magnetic order that is given, and can change much with that order. The plasma energy and colour can be far off if the moments are false.", "The lowest plasmon is taken as the first energy at which ε₁ rises through zero with an ε₂ under 2, or under 5 if that zero is sharp. The strongest peak of energy loss can lie far higher. Over 8 eV ε₁ often grazes zero, so the plasmon can be many eV wide, and another zero could have counted. Its energy hasn't been tested against measurement.", "The remaining notes are on the crystal's structure and ground state.", "r²SCAN puts the magnetic metals Cr, Fe and Co too low in energy beside many of their compounds, so one that has been made can seem unstable, most of all where that element is among its competing phases.", "r²SCAN can give a metal moments that are too large, or that the real one lacks, and can choose the wrong order."], "caution": "The crystal's structure or ground state is in some doubt; see the notes after the results.", "structure": {"cell": {"a": 2.479, "c": 10.73}, "sites": [["Fe", "1a", 0, 0, 0], ["Co", "1d", 0.5, 0.5, 0.5], ["Co", "2g", 0, 0, 0.3357], ["Co", "2h", 0.5, 0.5, 0.1751]], "relaxed_in": "r²SCAN", "starting_structure": "a calculated one from the Alexandria database"}, "values": {"unscreened_plasma_energy_of_free_electrons_eV": 7.2, "least_unscreened_plasma_energy_over_polarisations_eV": 6.63, "polarisation_of_plasmon_and_onset": "across c", "lowest_plasmon_eV": 12.05, "interband_onset_eV": null, "reflectance_percent": {"450 nm": 57, "550 nm": 62, "633 nm": 64, "650 nm": 64}, "permittivity_at_633_nm": {"ε1": -8.8, "ε2": 23}, "dip_in_reflectance": {"wavelength_nm": 400, "reflectance_percent": 56}, "interband_ε2": {"0.5 eV": 58, "0.75 eV": 36, "1 eV": 26, "1.25 eV": 21, "1.5 eV": 20, "2 eV": 22, "3 eV": 15, "5 eV": 4.4}, "plasmonic_quality_−ε1/ε2_at_633_nm": 0.38, "colour_CIELAB": {"L*": 83, "a*": 0, "b*": 5, "C*": 5}, "sunlight_absorbed_by_an_opaque_piece_percent": 31, "daylight_through_a_10_nm_film_percent": 21, "width_of_hyperbolic_range_eV": 0.0, "absorption_of_a_small_sphere_in_water_um2_per_um3": {"400 to 700 nm": 14, "700 to 1350 nm": 4.5}, "mean_interband_ε2_from_800_to_2500_nm": 29}, "ground_state": {"method": "r²SCAN", "program": "dft", "energy_above_hull_meV_per_atom": 74, "magnetic_order": "ferromagnetic"}, "notes_on_the_results": {"notes": ["The free electrons' plasma energy is 7.20 eV (7.5 across c and 6.6 along c). The plasmon is given for light polarised across c, where the crystal conducts best. With the transitions between bands, the lowest plasmon lies at 12.05 eV, where that polarisation's ε₁ rises through zero and ε₂, with the free electrons' part, is 1.7.", "Up to 8 eV, the mean ε₂ of the transitions between bands has a local peak of 5.0 at 7.4 eV. For light polarised across c, the ε₂ of the transitions between bands is already over 1 at 0.3 eV, the lowest energy that is looked at, so no onset is given. A clear window, in which it stays under 1 just above the plasmon, is looked for only where the plasmon lies under 5 eV.", "At 633 nm, depending on the polarisation, it reflects 63% across c and 66% along c, a contrast of 2 points by the unrounded values.", "The absorption of a small sphere of it in water has no strong, clear peak between 0.5 and 5 eV, but rises to 116 μm² per μm³ by 5 eV. The sphere's plasmon needs ε₁ near −3.5 and a small ε₂.", "The remaining notes are on the crystal's structure and ground state.", "Another structure of this formula, one from Alexandria in space group Cmmm, lies 14 meV per atom below the crystal."]}, "run_times": {"this_property": ["r²SCAN single point with independent-particle optics (6 atoms, 1,350 k-points, 112 bands, k·p interpolation between the k-points, spin-polarised): 3.6 min on 4 vCPUs (AMD EPYC)."]}}